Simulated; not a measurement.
{"formula": "Ca2YAgSe4", "space_group": "P2/m", "property": "effective masses", "method": {"name": "r²SCAN+rVV10 without spin–orbit coupling or phonons, as the bare bands' conductivity masses, averaged over each edge's carriers at 300 K", "program": "The DFT code and BoltzTraP2 26.3.1", "known_error": "In our tests against HSE06 with spin–orbit coupling, r²SCAN's mean masses were 8% off for the electrons of 12 semiconductors and 13% off for the holes of nine, which were mostly too light."}, "notes": ["A carrier's mass is the harmonic mean over directions.", "The distance to the next band is the least at one k-point, among the states within 0.1 eV of the edge.", "Coordinates of k are in the reciprocal axes of the conventional cell.", "The remaining notes are on the crystal's structure and ground state.", "r²SCAN+rVV10 puts Cu's and Ag's filled d levels too high, so such a compound's gap is typically 0.6 to 1.1 eV too narrow, and can close."], "structure": {"cell": {"a": 7.12, "b": 4.143, "c": 7.123, "beta": 109.55}, "sites": [["Ag", "1a", 0, 0, 0], ["Ca", "1e", 0.5, 0.5, 0], ["Ca", "1g", 0.5, 0, 0.5], ["Y", "1f", 0, 0.5, 0.5], ["Se", "2m", 0.2449, 0, 0.7426], ["Se", "2n", 0.243, 0.5, 0.2522]], "relaxed_in": "r²SCAN+rVV10", "starting_structure": "a calculated one from the Alexandria database"}, "values": {"electron_mass_mₑ": 0.47, "electron_masses_by_direction_mₑ": {"along b": 0.3, "along [101]": 0.34, "along [10−1]": 11}, "electron_density_of_states_mass_mₑ": 0.93, "effective_density_of_conduction_states_at_300_K_per_cm3": 2.2e+19, "conduction_bottom_at": "Γ", "distance_to_the_next_conduction_band_eV": 1.47, "hole_mass_mₑ": 0.68, "hole_masses_by_direction_mₑ": {"along b": 0.34, "along [101]": 0.78, "along [10−1]": 5.4}, "hole_density_of_states_mass_mₑ": 1.1, "effective_density_of_valence_states_at_300_K_per_cm3": 2.7e+19, "valence_top_at": "zone-boundary point k = (0, 0, 0.5)", "distance_to_the_next_valence_band_eV": 0.25}, "ground_state": {"method": "r²SCAN+rVV10", "program": "dft", "energy_above_hull_meV_per_atom": 49, "magnetic_order": "none"}, "run_times": {"this_property": ["r²SCAN+rVV10 single point with band energies, 2 runs (8 atoms, 54 k-points): 11 s (bands at 14 k-points) and 18 s (bands at 78 k-points) on 4 vCPUs.", "r²SCAN+rVV10 single point with band energies, 4 runs (8 atoms, 54 k-points): from 8 s (bands at 260 k-points) to 15 s (bands at 320 k-points) on 16 vCPUs (AMD EPYC), summing to 45 s.", "BoltzTraP2, band interpolation and Boltzmann transport (8 atoms, 3 bands, 603 irreducible k-points): 30 s on 4 vCPUs (AMD EPYC).", "Together these used 16 vCPU-minutes."]}}